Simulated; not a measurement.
{"formula": "La3TeI7", "space_group": "P3m1", "property": "electric field gradients and quadrupole couplings", "method": {"name": "r²SCAN+rVV10", "program": "dft", "known_error": "In our tests on 74 crystals, 83 quadrupole couplings of various elements lay typically 10% from the measured ones, and within 25% four times in five, though small ones can be far off."}, "notes": ["The gradients are for atoms at rest. Vzz is the tensor's principal value of largest size. A coupling is the size of eQVzz/h, for the isotope's tabulated quadrupole moment Q (Stone, IAEA, INDC(NDS)-0833, 2021). A site's number counts its element's sites in the structure's order.", "Spin–orbit coupling is left out, which can move the gradients at and beside Te and I. In our tests it moved some heavy elements' by next to nothing, and Bi's in Bi₂Se₃ by over half.", "The remaining notes are on the crystal's structure and ground state.", "The gap of a halide in r²SCAN+rVV10 is typically 25 to 35% too narrow, by our tests.", "With spin–orbit coupling a gap in r²SCAN+rVV10 is usually too narrow, so it needn't be nearer the real one than the gap without."], "values": {"sites": {"La": {"Vzz_1e21_V_per_m2": 2.34, "asymmetry": 0.05, "isotope": "139La", "quadrupole_coupling_size_MHz": 11.7, "highest_NQR_line_MHz": 2.5}, "Te": {"Vzz_1e21_V_per_m2": 2.97, "asymmetry": 0.0}, "I1": {"Vzz_1e21_V_per_m2": -2.0, "asymmetry": 0.0, "Vzz_axis": "along c", "isotope": "127I", "quadrupole_coupling_size_MHz": 33.2, "highest_NQR_line_MHz": 9.96}, "I2": {"Vzz_1e21_V_per_m2": -12.7, "asymmetry": 0.05, "Vzz_axis": "at 90° to its shortest bond (to La)", "isotope": "127I", "quadrupole_coupling_size_MHz": 212, "highest_NQR_line_MHz": 63.5}, "I3": {"Vzz_1e21_V_per_m2": -13.0, "asymmetry": 0.28, "Vzz_axis": "at 90° to its shortest bond (to La)", "isotope": "127I", "quadrupole_coupling_size_MHz": 216, "highest_NQR_line_MHz": 63.9}}}, "structure": {"cell": {"a": 9.173, "c": 6.939}, "sites": [["La", "3d", 0.162, 0.838, 0], ["Te", "1a", 0, 0, 0.2513], ["I", "1b", "1/3", "2/3", 0.7282], ["I", "3d", 0.4984, 0.5016, 0.2481], ["I", "3d", 0.8338, 0.1662, 0.7375]], "relaxed_in": "r²SCAN+rVV10", "starting_structure": "a calculated one from the Alexandria database"}, "ground_state": {"method": "r²SCAN+rVV10", "program": "dft", "energy_above_hull_meV_per_atom": 96, "magnetic_order": "none"}, "notes_on_the_results": {"notes": ["By Löwdin's projections, I1's p orbital along the axis of Vzz holds 1.77 electrons, and the two across it 1.76 each on average; I2's p orbital along the axis of Vzz holds 1.85 electrons, and the two across it 1.73 each on average; I3's p orbital along the axis of Vzz holds 1.85 electrons, and the two across it 1.73 each on average. These counts move charge from anions to cations, so they compare only between sites with like neighbours, and to about 0.03 electron. In our tests an imbalance of under 0.2 electron followed the gradient poorly."]}, "run_times": {"this_property": ["r²SCAN+rVV10 single point with electric field gradients (11 atoms, 96 k-points): 70 s on 4 vCPUs (Intel Xeon).", "r²SCAN+rVV10 single point (11 atoms, 96 k-points): 90 s on 4 vCPUs (Intel Xeon).", "Together these used 11 vCPU-minutes."]}}